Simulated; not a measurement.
{"formula": "TbNiAl", "space_group": "P-62m", "property": "phonon-limited electrical resistivity", "method": {"name": "Harmonic phonons and their coupling to the electrons by linear response in r²SCAN, without spin–orbit coupling, and then the Boltzmann equation, whose result our own script scales to the converged plasma energy", "program": "our DFT code", "known_error": "In our tests it gave 0.35 to 1.6 times the measured resistivities of 37 compounds, and typically 0.85 times, but no crystal in those tests has 4f moments."}, "notes": ["The mesh of phonons stands for a supercell 12 Å wide. The electrons' smearing of 0.4 eV, with which the phonons were calculated, can hide a weak charge-density wave. For the sums over the Fermi surface, the phonons and their coupling were interpolated onto a much denser mesh.", "The resistivity that is given without an axis is the inverse of the conductivity's mean over directions, the mean free path is a mean too, and the plasma energy a root mean square.", "Spin fluctuations are left out, and if they are strong here they would add to the resistivity. The 4f moments of Tb, which would scatter the carriers too, are left out.", "In our tests on 20 superconductors, λ in r²SCAN was typically 1.5 times the value inferred from experiment.", "The remaining notes are on the crystal's structure and ground state.", "A real form can lie above another if it is made at high pressure or temperature. DFT can also misrank two forms, as r²SCAN puts rutile above anatase, and hcp Co above bcc.", "Tb is calculated as trivalent, with its 4f electrons held in the core, so their moment and levels are left out. Its PAW file is pslibrary's, regenerated with an added f projector that was set by agreement with VASP."], "caution": "Some of these results are doubtful; see the notes after them.", "structure": {"cell": {"a": 6.86, "c": 3.972}, "sites": [["Tb", "3f", 0.4173, 0, 0], ["Ni", "1a", 0, 0, 0], ["Ni", "2d", "1/3", "2/3", 0.5], ["Al", "3g", 0.7686, 0, 0.5]], "relaxed_in": "r²SCAN", "starting_structure": "a measured one from the Crystallography Open Database"}, "values": {"resistivity_300K_microohm_cm": 47, "resistivity_by_axis_300K_microohm_cm": {"a": 75, "c": 26}, "resistivity_rise_300K_percent_per_K": 0.36, "resistivity_77K_microohm_cm": 8.1, "resistivity_of_8nm_wire_along_best_of_three_axes_300K_microohm_cm": 32, "current_weighted_mean_free_path_300K_nm": 3.4, "drude_lifetime_300K_fs": 7.9, "electronic_thermal_conductivity_by_wiedemann_franz_300K_W_per_m_K": 16, "plasma_energy_eV": 3.7, "plasma_energy_by_axis_eV": {"a": 2.9, "c": 4.8}, "root_mean_square_fermi_speed_1e6_m_per_s": 0.35, "states_of_both_spins_at_fermi_level_per_eV_per_atom": 0.73, "electron_phonon_coupling_lambda": 0.5, "transport_electron_phonon_coupling": 0.52, "phonon_energy_below_which_half_of_the_transport_coupling_lies_meV": 13, "phonon_energy_below_which_half_of_the_resistivity_at_77K_lies_meV": 11}, "ground_state": {"method": "r²SCAN", "program": "our DFT code", "energy_above_hull_meV_per_atom": 6, "magnetic_order_without_4f_moments": "none"}, "notes_on_the_results": {"notes": ["In μΩ cm, the resistivity is 1207 times the transport coupling, λ_tr, over the square of the plasma energy in eV, times 0.96 for how fully 300 K excites the phonons, and times 1.03 for the rest: the current favours the states that scatter least, and the bands change within kT of the Fermi level. The rise with temperature and the value at 77 K are by Ziman's formula, which at 77 K lay 10 to 80% above the full Boltzmann equation in our tests.", "The wire is a square one along c, the best of three directions at right angles, whose walls scatter every electron diffusely. Wires in other directions may differ: in our two tests on cubic metals, they gave up to 7% more in NiAl, and about twice as much in ReO₃.", "The mean free path isn't scaled to the converged plasma energy, and its convergence with the mesh for the Fermi surface wasn't checked. With an eighth of the points on the mesh for the Fermi surface, the resistivity comes out within 1%, and the wire's differs by 1%. The full mesh's density of states is within 3% of the converged one. The phonons' own mesh wasn't refined. At q = (0, 0, 0.5) and q = (0.5, 0, 0.5) in the reciprocal axes of the cell that is given, where a distortion would double the primitive cell, the phonons are merely interpolated, so an instability there could be missed.", "The remaining notes are on the crystal's structure and ground state.", "The crystal lies 6 meV per atom above another structure of this formula, one built by analogy with a form of TbNiGa, in space group Pnma."]}, "run_times": {"this_property": ["Our DFT code, r²SCAN single point, 2 runs (9 atoms): 12 s (96 k-points) and 21 s (637 k-points) on 4 vCPUs (AMD EPYC).", "Our DFT code, r²SCAN relaxation (9 atoms, 360 k-points, 5 steps): 30 s on 4 vCPUs (AMD EPYC).", "Our DFT code, r²SCAN DFPT electron–phonon coupling with its ground state, Boltzmann resistivity and Eliashberg equations (9 atoms, 324 k-points, 12-point q-mesh, 6,144-point fine k- and q-mesh): 14 min on 60 vCPUs (Intel Xeon).", "Together these used 14 vCPU-hours."]}}